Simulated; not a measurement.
{"formula": "PbGa2O4", "space_group": "Ama2", "property": "lattice thermal conductivity", "of": {"temperature_K": 300}, "method": {"name": "the phonons' Boltzmann equation with three-phonon, four-phonon and isotope scattering, and wave-like tunnelling between branches, on forces from r²SCAN", "program": "The DFT code, phono3py 4.13 and FourPhonon 1.3, with our own scripts for the force constants", "known_error": "In our test of r²SCAN near 300 K on 7 crystals with such strongly damped phonons, it was typically a factor of 1.4 from the measured value, and mostly too low."}, "notes": ["The conductivity is a mean over directions, for the perfect lattice as it is at 0 K, whether or not that survives to this temperature.", "The force constants were fitted to the forces in 100 randomly displaced supercells, with Born charges found by perturbation theory with r²SCAN.", "The strongest bonds set the cubic forces' share, which says little of a loosely held atom.", "The carriers' medians are weighted by the heat that each mode carries, and that of the free path needn't be the product of the other two. These medians follow whichever modes still carry the heat, so more scattering can raise them.", "Branches are counted from the lowest at each wavevector.", "The phonons' mesh has 630 wavevectors, and a listed mode's share of the heat is that of all its equivalent wavevectors together. The modes nearest Γ also stand for the longer waves that the mesh misses, so their shares, and those of the lowest frequencies, depend on the mesh. The four-phonon rates are sampled at random, so the lifetime and share of a mode that is scattered mostly that way can be far off.", "Tunnelling between branches is in the conductivity, and is left out of the shares of the heat and of the medians.", "An element's sites are numbered in the order in which the structure lists them.", "Wavevectors q are in the reciprocal axes of the conventional cell.", "The vibrations are calculated without spin–orbit coupling, which can shift them with such heavy atoms.", "The remaining notes are on the crystal's structure and ground state.", "The gap in r²SCAN is typically 20 to 30% too narrow, by our tests.", "With spin–orbit coupling a gap in r²SCAN is usually too narrow, so it needn't be nearer the real one than the gap without."], "caution": "Some of these results are doubtful; see the notes after them.", "structure": {"cell": {"a": 8.587, "b": 9.433, "c": 5.236}, "sites": [["Pb", "4b", 0.25, 0.028, 0], ["Ga", "8c", 0.0524, 0.1726, 0.4635], ["O", "4a", 0, 0, 0.3268], ["O", "4b", 0.25, 0.1898, 0.3223], ["O", "8c", 0.0608, 0.1839, 0.8125]], "relaxed_in": "r²SCAN", "starting_structure": "a measured one from the Crystallography Open Database"}, "values": {"conductivity_W_per_m_K": 1.2, "conductivity_by_axis_W_per_m_K": {"a": 1.2, "b": 1.3, "c": 1.2}, "isotopically_pure_conductivity_W_per_m_K": 1.2, "conductivity_in_100_nm_grains_W_per_m_K": 1.1, "conductivity_by_axis_within_one_100_nm_grain_W_per_m_K": {"a": 1.1, "b": 1.1, "c": 1.0}, "frequency_below_which_heat_is_carried_in_100_nm_grains_cm-1": {"50%": 64, "90%": 339}, "percent_of_heat_by_the_lowest_three_branches_in_100_nm_grains": 46, "lattice_thermal_diffusivity_mm2_per_s": 0.58, "isochoric_heat_capacity_MJ_per_m3_K": 2.13, "heat_carriers": {"median_free_path_nm": 4.0, "median_speed_km_per_s": 1.8, "median_lifetime_ps": 2.6, "percent_of_heat_capacity_that_carries_half_the_heat": 1.5}, "frequency_below_which_heat_is_carried_cm-1": {"50%": 47, "90%": 279}, "percent_of_heat_by_frequency_cm-1": {"0 to 100": 65, "100 to 200": 14, "200 to 300": 12, "300 to 400": 3, "400 to 500": 1, "500 to 600": 4, "over 600": 1}, "percent_of_heat_by_branch": {"1": 14, "2": 25, "3": 15, "4": 3, "5": 3, "6": 2, "7 to 42": 38}, "modes_that_carry_the_most_heat": [{"branch": 2, "at": "q = (0, 1/5, 1/9)", "equivalent_wavevectors": 4, "frequency_cm-1": 24, "speed_km_per_s": 2.6, "lifetime_ps": 31, "percent_of_heat": 4.5}, {"branch": 1, "at": "q = (0, 1/5, 0)", "equivalent_wavevectors": 2, "frequency_cm-1": 14, "speed_km_per_s": 1.9, "lifetime_ps": 70, "percent_of_heat": 3.4}, {"branch": 3, "at": "q = (0, 1/5, 0)", "equivalent_wavevectors": 2, "frequency_cm-1": 28, "speed_km_per_s": 3.7, "lifetime_ps": 16, "percent_of_heat": 2.9}, {"branch": 2, "at": "q = (1/7, 1/5, 1/9)", "equivalent_wavevectors": 8, "frequency_cm-1": 26, "speed_km_per_s": 2.3, "lifetime_ps": 13, "percent_of_heat": 2.6}, {"branch": 1, "at": "q = (1/7, 1/5, 0)", "equivalent_wavevectors": 4, "frequency_cm-1": 18, "speed_km_per_s": 2.1, "lifetime_ps": 28, "percent_of_heat": 2.6}, {"branch": 2, "at": "q = (1/7, 0, 1/9)", "equivalent_wavevectors": 4, "frequency_cm-1": 22, "speed_km_per_s": 2.4, "lifetime_ps": 20, "percent_of_heat": 2.5}, {"branch": 2, "at": "q = (1/7, 0, 0)", "equivalent_wavevectors": 2, "frequency_cm-1": 13, "speed_km_per_s": 2.4, "lifetime_ps": 38, "percent_of_heat": 2.1}, {"branch": 3, "at": "q = (0, 0, 1/9)", "equivalent_wavevectors": 2, "frequency_cm-1": 31, "speed_km_per_s": 4.2, "lifetime_ps": 7.8, "percent_of_heat": 1.9}], "heat_capacity_weighted_anharmonic_linewidth_percent_of_frequency": 4.9, "cubic_forces_at_classical_thermal_displacements_percent_of_harmonic": 18, "four_phonon_percent_of_heat_carrying_phonons_scattering": 27, "tunnelling_percent_of_conductivity": 25}, "ground_state": {"method": "r²SCAN", "program": "dft", "energy_above_hull_meV_per_atom": 1, "magnetic_order": "none"}, "notes_on_the_results": {"notes": ["The conductivity would be 39% higher without four-phonon scattering, and unchanged in the relaxation-time approximation.", "Our own correction for the longest sound waves, which phono3py's mesh samples poorly, gives 10% of the conductivity.", "The grains' walls are taken to scatter every phonon. The conductivity in grains includes 0.31 W/(m K) of tunnelling, which was calculated again with the walls' scattering added to the modes' widths. The values by axis within one grain include tunnelling.", "Tunnelling isn't calculated again for the mean values without four-phonon scattering and with one isotope of each element, but is held at 0.31 W/(m K).", "By the fitted force constants, the lowest optical mode at Γ is 35 cm⁻¹, with 46% of its kinetic energy on Ga, 33% on O (25% on O3) and 21% on Pb; and the lowest mode of the waves that double the cell, at q = (1/2, 0, 0), is 28 cm⁻¹, moving the atoms mostly along b, with 53% of its kinetic energy on Pb, 28% on Ga and 19% on O (11% on O3). Under 40 cm⁻¹ the fit can be off by tens of cm⁻¹, and can hide a weak instability. A mode can be low because its atoms are heavy, so these shares needn't show which atom is held most loosely.", "At 300 K its phonons are strongly damped. Heat then also shifts their frequencies, which is left out, and can change the value by a third or more.", "A separate calculation of its harmonic spectrum, by frozen waves, found no imaginary mode at its own wavevectors."]}, "run_times": {"this_property": ["Drawing of randomly displaced supercells: 1 s on 4 vCPUs (AMD EPYC).", "r²SCAN single point, 82 runs: from 6 s (70 atoms, 4 k-points) to 19 s (70 atoms, 2×2×2 k-mesh) on 16 vCPUs, summing to 14 min.", "r²SCAN single point, 22 runs: from 13 s (42 atoms, 6 k-points) to 26 s (70 atoms, 3 k-points) on 4 vCPUs (AMD EPYC), summing to 6.7 min.", "r²SCAN DFPT permittivity and Born charges with their ground state (14 atoms, 48 k-points, further k-points of its own for the field's response): 19 s on 4 vCPUs (AMD EPYC 9R45).", "phono3py and FourPhonon, phonon Boltzmann transport with three-phonon scattering and randomly sampled four-phonon processes, after a fit of force constants to given forces (14 atoms, 630 three-phonon q-points): 5.8 min on 16 vCPUs (AMD EPYC).", "Together these used 5.8 vCPU-hours."]}}